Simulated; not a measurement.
{"property": "adsorption energy", "adsorbate": "Si(nPr)Cl3", "adsorbate_name": "trichloro(propyl)silane", "adsorbate_formula": "C3H7Cl3Si", "surface": "W(110), with half a layer of O in threefold hollows (2×1)", "series": ["Adsorption of Si(nPr)Cl3 on metals with adsorbed O, changing the metal, with its usual cover of O"], "definition": "The energy of the slab with one adsorbate, less those of the relaxed clean slab and the free adsorbate, so that a negative one means binding. It has no zero-point, thermal or spin–orbit term.", "method": "Plane-wave PAW DFT, with a dipole correction and Gaussian smearing of 0.2 eV, extrapolated to none. r²SCAN+rVV10 relaxed the slabs at a cutoff of 570 eV with a Γ-centred 3×3 mesh. rev-vdW-DF2 and vdW-DF2 each relaxed the lowest structure and its references again, with no search of its own (so a looser form may be lower in it) and with the slab scaled to its own lattice, at 510 eV (570 for vdW-DF2). The free adsorbate is in a box, at Γ with 0.01 eV of smearing, relaxed from a conformer that the learned potential OrbMol chose. The DFT code's cutoffs are the middle of a smooth edge, and its single points have its search for lower electronic states. The slab's runs have no spin.", "slab": "The slab was cut from the bulk crystal, with 4 atomic layers. The lowest 2 are held at the bulk's places. Its cell has 64 W and 8 O, and one adsorbate on one side, which is 0.88 per nm².", "search": "The learned potential PET-MAD with D3 and another learned potential proposed poses from 240 starts and 48 further moves. DFT took a few steps in 13 trials, and went on to relax 7. The search was for the whole molecule, and didn't look for its reactions, whose products may lie much lower. Starts were put in contact, so a barrier may lie between the gas and a structure here.", "known_errors": "This sort of face wasn't checked against measurements. On others r²SCAN+rVV10 mostly bound small adsorbates too strongly, with mean errors of 23% for atoms, radicals and CO on bare metals, 31% for other molecules there and 41% on bare conducting compounds. Against the RPA on its own structures, on Cu, Ru, Mo and TiN, r²SCAN+rVV10 bound molecules more strongly by 0.42 eV on average (44%, in 38 cases), and atoms and radicals by 0.45 eV (12%, in 17). rev-vdW-DF2 did so by 21% and 13%. In 70 random cases, two searches that were at least as thorough as this one differed by over 0.05 eV in five (by up to 1.2 eV, or about 50%), and in a sixth only one of them found a minimum with the molecule whole. So a lower structure is missed in a few per cent or more. In 25 cases, 1.3 to 2 times the area moved the energy by 0.02 eV on average (1%), and 0.19 at most. On ten metallic faces two more held layers moved CO's and O's energies by 0.06 eV on average (2%), and by 0.13 at most.", "doubts": ["Some of these results are doubtful; see the notes after them."], "adsorption_energy_eV": {"r²SCAN+rVV10": -0.79, "rev-vdW-DF2": -0.65, "vdW-DF2": -0.63}, "agreement": "The 3 functionals agree on the sign. They span 0.16 eV, or 20% of r²SCAN+rVV10's value.", "lower_product_from_another_start": {"about": "So in r²SCAN+rVV10 the whole adsorbate is at best metastable. The barrier to this wasn't calculated and may be high, and other products may lie lower.", "binding": "It is split into C3H7Cl2Si (bonded to the surface's O) and Cl (bonded to the surface's W). Within the adsorbate 1 Si–Cl bond opened.", "energy_from_the_same_zero_eV": {"r²SCAN+rVV10": -1.91, "rev-vdW-DF2": -1.61, "vdW-DF2": -1.3}}, "log10_of_the_desorption_rate_per_s": {"about": "Only an estimate, which takes the binding energy for the barrier. Its prefactor of 1e16 per second is assumed, and could be off by two or three powers of ten. Each 0.1 eV of error in the energy is about another, and r²SCAN+rVV10 mostly binds too strongly, so the true rate is probably higher, and may lie outside the range. A reaction may come first.", "150 °C": {"r²SCAN+rVV10": 7, "range_over_the_functionals": [7, 8]}, "300 °C": {"r²SCAN+rVV10": 9, "range_over_the_functionals": [9, 10]}}, "in_r²SCAN+rVV10": {"geometry": {"about": "A bond here is a distance within 0.4 Å of the sum of two covalent radii, or 0.3 Å with H, and a partial one within about 0.7 Å.", "binding": "Its Cl is near enough to the surface's W for a long or partial bond.", "bonds_to_the_surface": {"adsorbate Cl (which had bonds to 1 Si) to surface W (which had 1 O among its neighbours)": {"ang": [3.32], "bond_index_ICOBI": [null]}}, "height_of_its_lowest_Cl_over_the_outermost_O_ang": 2.04, "its_most_changed_bonds_free_and_adsorbed_ang": {"Si–Cl": [[2.042, 2.064], [2.04, 2.05], [2.041, 2.039]]}, "largest_move_in_the_slab_but_for_H_ang": {"O": 0.03}, "shortest_distance_to_its_periodic_images_ang": 4.85}, "parts_of_the_energy_eV": {"straining_the_slab": 0.01, "straining_the_adsorbate": 0.03, "between_its_periodic_images_without_the_slab": -0.01, "joining_the_two_in_those_shapes": -0.82}, "rVV10's_term_within_the_whole_eV": -0.59, "bader_charges_e": {"net_on_the_adsorbate's_atoms": 0.0, "at_its_closest_bonds_before_and_after": {"adsorbate Cl (which had bonds to 1 Si)": [-0.78, -0.77], "surface W (which had 1 O among its neighbours)": [0.38, 0.41]}}, "dipole_of_the_free_adsorbate_debye": 2.16, "work_function_clean_and_covered_eV": [5.13, 4.79], "d_band_centre_of_the_clean_site_from_the_fermi_level_eV": {"W": -0.18}, "other_relaxed_structures": [{"binding": "No atom of it is within bonding distance of the surface, and it has no ordinary hydrogen bond.", "energy_from_the_same_zero_eV": -0.78}, {"binding": "Its Cl is near enough to the surface's W for a long or partial bond.", "closest_bonds": ["adsorbate Cl (which had bonds to 1 Si) to surface W (which had 1 O among its neighbours), 3.28 Å"], "energy_from_the_same_zero_eV": -0.76}], "structure": {"about": "In Å, from the slab's nearest atom, with z along the outward normal.", "cell_ang": [[10.951, 0.0, 0.0], [-3.65, 10.325, 0.0], [0.0, 0.0, 29.0]], "adsorbate": ["Si -0.89 -2.28 3.12", "C 3.30 -1.92 2.80", "C 1.96 -2.59 3.05", "C 0.81 -1.58 2.97", "H 3.51 -1.14 3.54", "H 3.31 -1.44 1.81", "H 4.12 -2.64 2.82", "H 1.80 -3.38 2.31", "H 1.96 -3.07 4.03", "H 0.84 -1.04 2.01", "H 0.90 -0.81 3.75", "Cl -2.30 -0.96 2.42", "Cl -1.12 -4.02 2.04", "Cl -1.34 -2.73 5.05"], "nearest_atoms_of_the_slab": ["O 0.00 0.00 0.00", "O 0.92 -2.56 -0.01", "O 1.81 -5.16 0.01", "W 4.03 -0.83 -1.19", "O 5.46 0.00 0.00", "W 1.41 -0.93 -1.15", "W -0.54 -3.42 -1.17", "O -3.66 -5.17 0.00", "W 2.32 -3.52 -1.15", "O 6.37 -2.59 0.00", "W -1.45 -0.83 -1.19", "W -3.17 -3.52 -1.14"]}}, "as_the_other_functionals_relaxed_it": {"rev-vdW-DF2": {"lattice_longer_by_percent": 0.3, "binding": "No atom of it is within bonding distance of the surface, and it has no ordinary hydrogen bond.", "distance_from_its_Cl_to_W_ang": 3.38}, "vdW-DF2": {"lattice_longer_by_percent": 2.7, "binding": "No atom of it is within bonding distance of the surface, and it has no ordinary hydrogen bond.", "distance_from_its_Cl_to_W_ang": 3.73}}, "orbital_levels_from_the_vacuum_eV": {"about": "An empty level within 1.2 eV of the vacuum is left out.", "r²SCAN+rVV10": {"free_adsorbate": {"highest_filled": -7.87}}}, "notes_on_the_results": {"doubts": ["In vdW-DF2 the lower product moved an atom of the slab by 1.0 Å, against 0.3 in r²SCAN+rVV10, and opened 2 bonds in all, against 1, so that value may be for another structure."]}, "runs_below": "They are those on the slab with its adsorbate, and any that ran out of memory. The references' had like inputs, and are left out with their warnings. The first steps were stopped after six on purpose, which the DFT code can call a failure.", "run_times": ["relaxations with a learned potential, and not DFT (86 atoms): 59 s on one shared H100.", "search for poses with the learned potential PET-MAD-S 1.6.0 and D3 (86 atoms): 784 s on 16 vCPUs (AMD EPYC).", "r²SCAN+rVV10 first steps from several poses in the DFT code, 4 runs (86 atoms): 1,811 to 6,608 s each on 8 vCPUs (AMD EPYC, Intel Xeon).", "r²SCAN+rVV10 relaxation, 7 runs (86 atoms): 377 to 2,128 s each on 8 vCPUs (AMD EPYC, Intel Xeon).", "r²SCAN+rVV10 single point, 5 runs (86 atoms): 259 to 1,454 s each on 16 vCPUs (AMD EPYC, Intel Xeon).", "run in the DFT code that needed more memory, 3 runs: 124 to 581 s each on 8 vCPUs (AMD EPYC, Intel Xeon).", "rev-vdW-DF2 relaxation, 2 runs (86 atoms): 533 to 1,281 s each on 8 vCPUs (AMD EPYC, Intel Xeon).", "rev-vdW-DF2 single point, 2 runs (86 atoms): 84 to 102 s each on 16 vCPUs (AMD EPYC, Intel Xeon).", "vdW-DF2 relaxation, 2 runs (86 atoms): 1,018 to 1,765 s each on 16 vCPUs (Intel Xeon).", "vdW-DF2 single point, 2 runs (86 atoms): 82 to 536 s each on 16 vCPUs (AMD EPYC, Intel Xeon)."]}